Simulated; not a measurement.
{"formula": "K2WO3S", "space_group": "C2/m", "property": "band gap under pressure", "method": {"name": "r²SCAN, from cells of slightly less and more volume with the shape and atoms relaxed, at 0 K", "program": "dft", "known_error": "In our tests of r²SCAN on nine mostly stiff crystals without moments, the gap's dE/d ln V was on average 1.0 eV from the measured one and its dE/dP 7 meV per GPa, though a soft crystal's error per GPa can be many times that."}, "notes": ["The slopes leave out spin–orbit coupling, which can change them.", "The remaining notes are on the crystal's structure and ground state.", "In a wide-gap oxide of Ti, V, Nb, Ta, Mo or W, the gap in r²SCAN is typically 0 to 15% below the measured edge of absorption, by our tests."], "caution": "Some of these results are doubtful; see the notes after them.", "values": {"gap_slope_with_pressure_meV_per_GPa": -50.6, "gap_slope_with_log_volume_eV": 1.29, "least_direct_gap_slope_with_log_volume_eV": 1.29, "hydrostatic_bulk_modulus_GPa": 25.5}, "structure": {"cell": {"a": 12.967, "b": 6.164, "c": 7.638, "beta": 109.44}, "sites": [["K", "4i", 0.0091, 0, 0.2977], ["K", "4i", 0.328, 0, 0.7652], ["W", "4i", 0.3492, 0, 0.2888], ["O", "4i", 0.4494, 0, 0.1795], ["O", "8j", 0.1347, 0.2656, 0.5706], ["S", "4i", 0.1799, 0, 0.0797]], "relaxed_in": "r²SCAN", "starting_structure": "a calculated one from the Materials Cloud three-dimensional crystals database, as copied in the data set Massive Atomic Diversity"}, "ground_state": {"method": "r²SCAN", "program": "dft", "energy_above_hull_meV_per_atom": 0, "band_gap_eV": 3.87, "band_gap_with_spin_orbit_eV": 3.81, "magnetic_order": "none"}, "notes_on_the_results": {"notes": ["With 2% less and more volume (steps of 0.02 in ln V), and the shape and atoms relaxed, the pressure changes by +0.54 and −0.48 GPa, which is a bulk modulus of 25.5 GPa. Each 1% of volume changes a by 0.25%, b by 0.34% and c by 0.48%, and the angles too.", "The r²SCAN gap changes by −26 meV when squeezed and by +26 meV when stretched, so dE/d ln V is 1.29 eV and dE/dP is −50.6 meV per GPa.", "The gap stays direct, so the least direct gap has nearly the same slope.", "In this method a strain lowers the structure's energy, so it is mechanically unstable, and these results are for it with its symmetry kept."]}, "run_times": {"this_property": ["r²SCAN relaxation in a fixed cell, 9 runs (14 atoms, 135 k-points): from 11 s (1 step) to 21 s (5 steps) on 16 vCPUs (AMD EPYC), summing to 2.1 min.", "r²SCAN single point with band energies, 3 runs (14 atoms, 36 k-points, bands at 52 k-points): 7 to 9 s each on 16 vCPUs (AMD EPYC), summing to 23 s.", "Together these used 40 vCPU-minutes."]}}